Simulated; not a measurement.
{"formula": "Y2NiTiO6", "space_group": "P2_1/c", "property": "dielectric response", "method": {"name": "r²SCAN+U (U = 2.4 eV on Ni and 1.4 eV on Ti) finite displacements for the vibrations and the Born charges, by forces and Berry phases, and HSE06 perturbation theory for the electronic permittivity, at 0 K, in its magnetic order", "program": "dft", "known_error": "In our tests of this method on magnetic insulators in which HSE06 gave a value, most of them with a U, the electronic permittivity was typically 5% from the measured one (12 crystals, whose mean errors reached 10%), and the static one typically 7% (15, many measured at room temperature, whose mean errors reached 21%)."}, "notes": ["Perturbation theory here doesn't take r²SCAN with spin, so the electronic permittivity is HSE06's, on the same structure.", "The indices and the reflectance, at normal incidence, hold well below the gap and above the vibrations, and the polarisability is by Clausius and Mossotti's relation. A single permittivity is a mean over directions, and the single index and the reflectance follow from the mean electronic permittivity. The principal indices are listed lowest first, and the birefringence is their spread.", "Tensors have x along a and y in the plane of a and b, and a Born tensor is that of the atom at its site's listed position, with a row for each direction of the field. An element's sites are numbered in the structure's order.", "The listed frequencies are harmonic, at Γ and transverse, with each degenerate set given once. Stability away from Γ wasn't calculated.", "The remaining notes are on the crystal's structure and ground state.", "In our tests on oxides of divalent Mn or Ni, the gap in r²SCAN with a U was mostly too narrow, by up to 1.8 eV.", "r²SCAN+U can choose the wrong magnetic order, or give one to a crystal that really has none."], "structure": {"cell": {"a": 5.277, "b": 5.607, "c": 9.194, "beta": 124.26}, "sites": [["Y", "4e", 0.2286, 0.0702, 0.7481], ["Ni", "2a", 0, 0, 0], ["Ti", "2d", 0.5, 0, 0.5], ["O", "4e", 0.1441, 0.1868, 0.4451], ["O", "4e", 0.256, 0.7047, 0.4388], ["O", "4e", 0.3707, 0.0422, 0.2562]], "relaxed_in": "r²SCAN+U (U = 2.4 eV on Ni and 1.4 eV on Ti)", "starting_structure": "a calculated one from the Alexandria database"}, "values": {"static_permittivity": 22.5, "electronic_permittivity": 4.62, "ionic_permittivity": 17.9, "refractive_index": 2.15, "principal_refractive_indices": [2.123, 2.158, 2.17], "birefringence": 0.047, "reflectance_below_the_gap": 0.133, "electronic_polarisability_Å3_per_formula_unit": 14.7, "static_permittivity_tensor": [[22.9, 0, 0.4], [0, 21.0, 0], [0.4, 0, 23.5]], "electronic_permittivity_tensor": [[4.63, 0, 0.05], [0, 4.71, 0], [0.05, 0, 4.53]], "born_charges_e": [{"site": "Y", "mean": 3.87, "tensor": [[4.0, 0.22, 0.13], [0.17, 3.98, 0.05], [-0.09, 0.25, 3.63]]}, {"site": "Ni", "mean": 2.21, "tensor": [[2.12, 0.16, -0.13], [-0.06, 2.31, 0.05], [0.19, 0.1, 2.19]]}, {"site": "Ti", "mean": 5.48, "tensor": [[5.46, 0.28, 0.18], [0.17, 5.56, -0.16], [0.09, -0.09, 5.41]]}, {"site": "O1", "mean": -2.54, "tensor": [[-2.96, 0.51, -0.18], [0.55, -2.58, 0.11], [-0.21, 0.02, -2.09]]}, {"site": "O2", "mean": -2.59, "tensor": [[-2.39, -0.61, -0.34], [-0.57, -3.28, -0.49], [-0.25, -0.43, -2.08]]}, {"site": "O3", "mean": -2.58, "tensor": [[-2.43, 0.3, 0.37], [0.37, -2.05, 0.2], [0.41, 0.25, -3.26]]}], "infrared_active_frequencies_cm-1": [97, 123, 137, 167, 174, 180, 194, 202, 217, 239, 252, 261, 267, 294, 300, 317, 340, 351, 356, 373, 373, 393, 405, 414, 448, 482, 495, 522, 523, 529, 532, 555, 576], "permittivity_that_each_adds": [0.1, 0.02, 0.24, 2.05, 0.03, 1.12, 1.91, 0.01, 0.36, 0.7, 0.8, 1.9, 0.96, 0.01, 1.31, 0.06, 0.2, 0.46, 0.66, 0.63, 1.67, 0.2, 0.48, 0.72, 0.63, 0.02, 0.04, 0.0, 0.07, 0.3, 0.03, 0.16, 0.01], "other_optical_frequencies_cm-1": [140, 148, 160, 174, 179, 216, 263, 275, 312, 313, 340, 349, 402, 425, 456, 471, 477, 495, 499, 509, 552, 628, 690, 699], "highest_polar_longitudinal_frequency_cm-1": 716}, "ground_state": {"method": "r²SCAN+U", "program": "dft", "energy_above_hull_meV_per_atom": 0, "magnetic_order": "antiferromagnetic"}, "notes_on_the_results": {"notes": ["Of the 17.9 that the ions add to the mean permittivity, 2.05 comes from the vibration at 167 cm⁻¹ (kinetic energy 47% O, 27% Ni, 13% Y and 13% Ti), 1.91 from that at 194 cm⁻¹ (43% Y, 28% Ni and 25% O) and 1.90 from that at 261 cm⁻¹ (49% Ni and 44% O). The lowest vibration that adds 0.1 or more is at 137 cm⁻¹ (70% Y and 21% Ti), and adds 0.24. The polar vibrations' mean frequency, weighted by what each adds and taken over inverse squares, is 242 cm⁻¹.", "The lowest optical vibration's kinetic energy is 64% Y, 19% O and 13% Ti, and the highest one's 100% O.", "The structure's symmetry forbids piezoelectricity.", "For comparison, the crystal was relaxed again and calculated wholly in PBEsol, with a U of 6.2 eV on Ni. Its volume there is 1.4% smaller. Its gap on the k-mesh is then 3.10 eV. That gives a mean electronic permittivity of 5.38 and a static one of 24.5, with the lowest vibration at 94 cm⁻¹. That relaxation, and any run in PBEsol with phonons or Berry phases, count in this record's times, but not in its values."]}, "run_times": {"this_property": ["r²SCAN+U finite-difference Γ-point phonons with their ground state (40 atoms, 24 k-points, spin-polarised): 31 min on 16 vCPUs (Intel Xeon).", "r²SCAN+U single point with Berry-phase polarisation, 31 runs (40 atoms, 36 k-points, spin-polarised): 30 s to 2.4 min each on 16 vCPUs, summing to 42 min.", "HSE06 single point (40 atoms, 9 k-points, spin-polarised): 87 s on 16 vCPUs (Intel Xeon).", "HSE06 DFPT permittivity and Born charges with their ground state (40 atoms, 9 k-points, further k-points of its own for the field's response, spin-polarised): 12 min on 32 vCPUs (Intel Xeon).", "PBEsol+U single point, 2 runs (40 atoms, spin-polarised): 21 s (24 k-points) and 34 s (96 k-points) on 16 vCPUs (Intel Xeon).", "PBEsol+U relaxation (40 atoms, 24 k-points, spin-polarised, 6 steps): 22 s on 16 vCPUs (Intel Xeon).", "PBEsol+U single point with band energies, 2 runs (40 atoms, 96 k-points, spin-polarised): 71 s (bands at 56 k-points) and 72 s (bands at 72 k-points) on 16 vCPUs (Intel Xeon).", "PBEsol+U DFPT Γ-point phonons, permittivity and Born charges with their ground state (40 atoms, 24 k-points, further k-points of its own for the field's response, spin-polarised): 14 min on 16 vCPUs (Intel Xeon).", "Together these used 31 vCPU-hours."]}}